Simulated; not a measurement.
{"material": "amorphous SiSnO₄ on 4H-SiC", "family": "amorphous insulators on GaN and silicon carbide", "design": {"channel": "4H-SiC", "host": "Si", "guest": "Sn", "share": 0.5, "nitrogen": 0}, "what": "one periodic stack of amorphous SiSnO₄ and 4H-SiC(0001), with two interfaces", "formula": "Sn18C120H24O84Si138", "method": "Quenched from the melt with the learned potential PET-MAD, and partly relaxed in r²SCAN with the channel's inner planes held. The barriers use this stack's line-up, HSE06 edges for the channel, and dielectric-dependent PBE0 edges for the vibrating glass. The channel is two mirrored halves, whose backs are capped with hydrogen and face each other across a gap.", "check_against_measurements": {"summary": "Barriers for holes were compared with 18 photoemission values from three groups, mostly of simple oxides on GaN. A change of insulator within one group's values was 0.63 eV off, against 1.03 eV for predicting no change, but among the metal oxides alone it was hardly better than predicting no change. Barriers for electrons failed the same check (1.6 eV off, no better than no change), and oxynitrides, the interface's own dipole and the other properties are unchecked.", "properties": {"barrier for holes": {"bar": "missed, with an error in a change of 0.63 eV, where 0.5 was allowed and predicting no change gives 1.03", "least_change_taken_as_resolved": "0.65 eV"}}, "failed": {"barrier for electrons": "an error in a change of 1.63 eV, against a bar of 0.50 and 1.60 for predicting no change"}}, "known_limit": "Against 12 measured cases on GaN and SiC, ten of this method's conduction edges were within about 0.8 eV, as often high as low. MgO's was about 3 eV too low, and that of an oxide of Al and Ti 1.5 eV too high. So a change in the barrier for electrons between insulators was no better than predicting none.", "caveats": ["By our own rule, a cell is partly crystallised if its cations' strongest Bragg peak is over half a perfect crystal's. Glassy ones have 0.15 to 0.4 of it, and some lie between.", "The hybrid's gaps of these glasses can miss those of real films by about 2 eV either way. Silica's is 9.9 eV against a measured 8.9 (Afanas'ev and Stesmans, 2000), and MgO's barriers on GaN are 2.3 eV for holes and 0.1 for electrons, against a measured 1.2 and 2.8 (Supardan and colleagues, 2019)."], "against_photoemission": "This very pair wasn't compared. In the check's SiO₂ on 4H-SiC, the insulator's conduction edge over the channel's valence edge is 0.13 eV above one group's measured value, and the barrier for holes is 0.88 eV above one group's measured value. This design may miss by another amount.", "quench_ps": 14.1, "partly_crystallised": false, "strongest_bragg_peak_of_the_cations": 0.213, "barriers_ev": {"electrons": -1.521, "holes": 3.942}, "r2scan_gap_at_one_k_point_ev": 0.676, "largest_force_left_ev_angstrom": 0.073, "structure_from_learned_potential": {"lattice_angstrom": [[9.228, 5.328, 0.0], [-9.228, 5.328, 0.0], [0.0, 0.0, 48.109]], "sites_fractional": [["Si", 0.0038, 0.5056, 0.571], ["Si", 0.1638, 0.8368, 0.5691], ["Si", 0.9946, 0.9999, 0.5699], ["Si", 0.1597, 0.3254, 0.5736], ["Si", 0.3347, 0.6713, 0.5706], ["Si", 0.3328, 0.1636, 0.5694], ["Si", 0.501, 0.4998, 0.571], ["Si", 0.6643, 0.8349, 0.5692], ["Si", 0.4996, 0.9995, 0.5676], ["Si", 0.6666, 0.3365, 0.5683], ["Si", 0.8314, 0.666, 0.5697], ["Si", 0.8319, 0.1743, 0.5692], ["C", 0.1686, 0.6707, 0.5572], ["C", 0.3325, 0.9992, 0.5556], ["C", 0.1654, 0.1658, 0.5573], ["C", 0.3301, 0.4981, 0.56], ["C", 0.4987, 0.8324, 0.5551], ["C", 0.4972, 0.3333, 0.5563], ["C", 0.6652, 0.6677, 0.5567], ["C", 0.8299, 0.0036, 0.5567], ["C", 0.6641, 0.1688, 0.5559], ["C", 0.8362, 0.502, 0.5562], ["C", 0.9957, 0.8332, 0.5565], ["C", 0.0028, 0.3374, 0.5573], ["Si", 0.1671, 0.6673, 0.5177], ["Si", 0.333, 0.9997, 0.5169], ["Si", 0.1664, 0.167, 0.518], ["Si", 0.3323, 0.4991, 0.5187], ["Si", 0.4995, 0.8326, 0.5168], ["Si", 0.4991, 0.3334, 0.5174], ["Si", 0.6663, 0.6667, 0.5176], ["Si", 0.8327, 0.0007, 0.5175], ["Si", 0.6664, 0.1672, 0.517], ["Si", 0.8344, 0.5005, 0.5174], ["Si", 0.9989, 0.833, 0.5174], ["Si", 0.0012, 0.3343, 0.518], ["C", 0.1667, 0.5, 0.5043], ["C", 0.3333, 0.8333, 0.5043], ["C", 0.1667, 1.0, 0.5043], ["C", 0.3333, 0.3333, 0.5043], ["C", 0.5, 0.6667, 0.5043], ["C", 0.5, 0.1667, 0.5043], ["C", 0.6667, 0.5, 0.5043], ["C", 0.8333, 0.8333, 0.5043], ["C", 0.6667, 1.0, 0.5043], ["C", 0.8333, 0.3333, 0.5043], ["C", 0.0, 0.6667, 0.5043], ["C", 0.0, 0.1667, 0.5043], ["Si", 0.1667, 0.5, 0.465], ["Si", 0.3333, 0.8333, 0.465], ["Si", 0.1667, 1.0, 0.465], ["Si", 0.3333, 0.3333, 0.465], ["Si", 0.5, 0.6667, 0.465], ["Si", 0.5, 0.1667, 0.465], ["Si", 0.6667, 0.5, 0.465], ["Si", 0.8333, 0.8333, 0.465], ["Si", 0.6667, 1.0, 0.465], ["Si", 0.8333, 0.3333, 0.465], ["Si", 0.0, 0.6667, 0.465], ["Si", 0.0, 0.1667, 0.465], ["C", 0.1667, 0.6667, 0.4518], ["C", 0.3333, 0.0, 0.4518], ["C", 0.1667, 0.1667, 0.4518], ["C", 0.3333, 0.5, 0.4518], ["C", 0.5, 0.8333, 0.4518], ["C", 0.5, 0.3333, 0.4518], ["C", 0.6667, 0.6667, 0.4518], ["C", 0.8333, 0.0, 0.4518], ["C", 0.6667, 0.1667, 0.4518], ["C", 0.8333, 0.5, 0.4518], ["C", 0.0, 0.8333, 0.4518], ["C", 0.0, 0.3333, 0.4518], ["Si", 0.1667, 0.6667, 0.4126], ["Si", 0.3333, 0.0, 0.4126], ["Si", 0.1667, 0.1667, 0.4126], ["Si", 0.3333, 0.5, 0.4126], ["Si", 0.5, 0.8333, 0.4126], ["Si", 0.5, 0.3333, 0.4126], ["Si", 0.6667, 0.6667, 0.4126], ["Si", 0.8333, 0.0, 0.4126], ["Si", 0.6667, 0.1667, 0.4126], ["Si", 0.8333, 0.5, 0.4126], ["Si", 0.0, 0.8333, 0.4126], ["Si", 0.0, 0.3333, 0.4126], ["C", 1.0, 0.5, 0.3996], ["C", 0.1667, 0.8333, 0.3996], ["C", 0.0, 0.0, 0.3996], ["C", 0.1667, 0.3333, 0.3996], ["C", 0.3333, 0.6667, 0.3996], ["C", 0.3333, 0.1667, 0.3996], ["C", 0.5, 0.5, 0.3996], ["C", 0.6667, 0.8333, 0.3996], ["C", 0.5, 1.0, 0.3996], ["C", 0.6667, 0.3333, 0.3996], ["C", 0.8333, 0.6667, 0.3996], ["C", 0.8333, 0.1667, 0.3996], ["Si", 1.0, 0.5, 0.3603], ["Si", 0.1667, 0.8333, 0.3603], ["Si", 0.0, 0.0, 0.3603], ["Si", 0.1667, 0.3333, 0.3603], ["Si", 0.3333, 0.6667, 0.3603], ["Si", 0.3333, 0.1667, 0.3603], ["Si", 0.5, 0.5, 0.3603], ["Si", 0.6667, 0.8333, 0.3603], ["Si", 0.5, 1.0, 0.3603], ["Si", 0.6667, 0.3333, 0.3603], ["Si", 0.8333, 0.6667, 0.3603], ["Si", 0.8333, 0.1667, 0.3603], ["C", 0.1667, 0.6667, 0.3472], ["C", 0.3333, 0.0, 0.3472], ["C", 0.1667, 0.1667, 0.3472], ["C", 0.3333, 0.5, 0.3472], ["C", 0.5, 0.8333, 0.3472], ["C", 0.5, 0.3333, 0.3472], ["C", 0.6667, 0.6667, 0.3472], ["C", 0.8333, 0.0, 0.3472], ["C", 0.6667, 0.1667, 0.3472], ["C", 0.8333, 0.5, 0.3472], ["C", 0.0, 0.8333, 0.3472], ["C", 0.0, 0.3333, 0.3472], ["H", 0.1667, 0.6667, 0.3249], ["H", 0.3333, 0.0, 0.3249], ["H", 0.1667, 0.1667, 0.3249], ["H", 0.3333, 0.5, 0.3249], ["H", 0.5, 0.8333, 0.3249], ["H", 0.5, 0.3333, 0.3249], ["H", 0.6667, 0.6667, 0.3249], ["H", 0.8333, 0.0, 0.3249], ["H", 0.6667, 0.1667, 0.3249], ["H", 0.8333, 0.5, 0.3249], ["H", 0.0, 0.8333, 0.3249], ["H", 0.0, 0.3333, 0.3249], ["Si", 0.9983, 0.5023, 0.9999], ["Si", 0.1709, 0.8337, 0.9987], ["Si", 0.0031, 0.0043, 0.9985], ["Si", 0.1675, 0.3373, 0.0], ["Si", 0.3288, 0.6657, 0.0007], ["Si", 0.3362, 0.1706, 0.0003], ["Si", 0.5041, 0.5095, 0.9978], ["Si", 0.6629, 0.843, 0.9992], ["Si", 0.5033, 0.0089, 0.0036], ["Si", 0.6683, 0.3377, 0.9997], ["Si", 0.8297, 0.6703, 0.9976], ["Si", 0.8372, 0.1722, 0.0013], ["C", 0.1645, 0.6676, 0.0135], ["C", 0.3323, 0.0025, 0.0136], ["C", 0.1676, 0.1697, 0.013], ["C", 0.3352, 0.5027, 0.0127], ["C", 0.4963, 0.8353, 0.0138], ["C", 0.5024, 0.3398, 0.0122], ["C", 0.6672, 0.6757, 0.012], ["C", 0.8351, 0.0028, 0.0124], ["C", 0.6718, 0.1742, 0.0148], ["C", 0.8329, 0.5054, 0.0127], ["C", 0.0021, 0.8357, 0.0108], ["C", 0.0026, 0.3383, 0.0137], ["Si", 0.1659, 0.6667, 0.0523], ["Si", 0.3323, 0.0, 0.0525], ["Si", 0.1666, 0.167, 0.0521], ["Si", 0.3339, 0.5002, 0.0519], ["Si", 0.4994, 0.8329, 0.0526], ["Si", 0.5007, 0.335, 0.0517], ["Si", 0.6668, 0.6683, 0.0515], ["Si", 0.8338, 0.9999, 0.0519], ["Si", 0.6681, 0.1688, 0.053], ["Si", 0.8332, 0.5012, 0.0518], ["Si", 0.0003, 0.8334, 0.0511], ["Si", 0.0006, 0.3344, 0.0524], ["C", 0.1667, 0.5, 0.0653], ["C", 0.3333, 0.8333, 0.0653], ["C", 0.1667, 1.0, 0.0653], ["C", 0.3333, 0.3333, 0.0653], ["C", 0.5, 0.6667, 0.0653], ["C", 0.5, 0.1667, 0.0653], ["C", 0.6667, 0.5, 0.0653], ["C", 0.8333, 0.8333, 0.0653], ["C", 0.6667, 1.0, 0.0653], ["C", 0.8333, 0.3333, 0.0653], ["C", 0.0, 0.6667, 0.0653], ["C", 0.0, 0.1667, 0.0653], ["Si", 0.1667, 0.5, 0.1047], ["Si", 0.3333, 0.8333, 0.1047], ["Si", 0.1667, 1.0, 0.1047], ["Si", 0.3333, 0.3333, 0.1047], ["Si", 0.5, 0.6667, 0.1047], ["Si", 0.5, 0.1667, 0.1047], ["Si", 0.6667, 0.5, 0.1047], ["Si", 0.8333, 0.8333, 0.1047], ["Si", 0.6667, 1.0, 0.1047], ["Si", 0.8333, 0.3333, 0.1047], ["Si", 0.0, 0.6667, 0.1047], ["Si", 0.0, 0.1667, 0.1047], ["C", 0.1667, 0.6667, 0.1178], ["C", 0.3333, 0.0, 0.1178], ["C", 0.1667, 0.1667, 0.1178], ["C", 0.3333, 0.5, 0.1178], ["C", 0.5, 0.8333, 0.1178], ["C", 0.5, 0.3333, 0.1178], ["C", 0.6667, 0.6667, 0.1178], ["C", 0.8333, 0.0, 0.1178], ["C", 0.6667, 0.1667, 0.1178], ["C", 0.8333, 0.5, 0.1178], ["C", 0.0, 0.8333, 0.1178], ["C", 0.0, 0.3333, 0.1178], ["Si", 0.1667, 0.6667, 0.157], ["Si", 0.3333, 0.0, 0.157], ["Si", 0.1667, 0.1667, 0.157], ["Si", 0.3333, 0.5, 0.157], ["Si", 0.5, 0.8333, 0.157], ["Si", 0.5, 0.3333, 0.157], ["Si", 0.6667, 0.6667, 0.157], ["Si", 0.8333, 0.0, 0.157], ["Si", 0.6667, 0.1667, 0.157], ["Si", 0.8333, 0.5, 0.157], ["Si", 0.0, 0.8333, 0.157], ["Si", 0.0, 0.3333, 0.157], ["C", 1.0, 0.5, 0.17], ["C", 0.1667, 0.8333, 0.17], ["C", 0.0, 0.0, 0.17], ["C", 0.1667, 0.3333, 0.17], ["C", 0.3333, 0.6667, 0.17], ["C", 0.3333, 0.1667, 0.17], ["C", 0.5, 0.5, 0.17], ["C", 0.6667, 0.8333, 0.17], ["C", 0.5, 1.0, 0.17], ["C", 0.6667, 0.3333, 0.17], ["C", 0.8333, 0.6667, 0.17], ["C", 0.8333, 0.1667, 0.17], ["Si", 1.0, 0.5, 0.2093], ["Si", 0.1667, 0.8333, 0.2093], ["Si", 0.0, 0.0, 0.2093], ["Si", 0.1667, 0.3333, 0.2093], ["Si", 0.3333, 0.6667, 0.2093], ["Si", 0.3333, 0.1667, 0.2093], ["Si", 0.5, 0.5, 0.2093], ["Si", 0.6667, 0.8333, 0.2093], ["Si", 0.5, 1.0, 0.2093], ["Si", 0.6667, 0.3333, 0.2093], ["Si", 0.8333, 0.6667, 0.2093], ["Si", 0.8333, 0.1667, 0.2093], ["C", 0.1667, 0.6667, 0.2225], ["C", 0.3333, 0.0, 0.2225], ["C", 0.1667, 0.1667, 0.2225], ["C", 0.3333, 0.5, 0.2225], ["C", 0.5, 0.8333, 0.2225], ["C", 0.5, 0.3333, 0.2225], ["C", 0.6667, 0.6667, 0.2225], ["C", 0.8333, 0.0, 0.2225], ["C", 0.6667, 0.1667, 0.2225], ["C", 0.8333, 0.5, 0.2225], ["C", 0.0, 0.8333, 0.2225], ["C", 0.0, 0.3333, 0.2225], ["H", 0.1667, 0.6667, 0.2447], ["H", 0.3333, 0.0, 0.2447], ["H", 0.1667, 0.1667, 0.2447], ["H", 0.3333, 0.5, 0.2447], ["H", 0.5, 0.8333, 0.2447], ["H", 0.5, 0.3333, 0.2447], ["H", 0.6667, 0.6667, 0.2447], ["H", 0.8333, 0.0, 0.2447], ["H", 0.6667, 0.1667, 0.2447], ["H", 0.8333, 0.5, 0.2447], ["H", 0.0, 0.8333, 0.2447], ["H", 0.0, 0.3333, 0.2447], ["O", 0.8107, 0.6439, 0.6035], ["O", 0.2239, 0.5991, 0.6672], ["O", 0.1903, 0.8215, 0.9647], ["O", 0.9516, 0.4624, 0.7433], ["O", 0.4423, 0.1683, 0.7842], ["O", 0.2955, 0.5394, 0.8793], ["O", 0.1086, 0.5243, 0.8301], ["O", 0.8411, 0.1745, 0.9674], ["O", 0.6723, 0.0875, 0.9258], ["Sn", 0.2733, 0.7106, 0.8775], ["Si", 0.4126, 0.2945, 0.8965], ["O", 0.652, 0.19, 0.6414], ["O", 0.3861, 0.5645, 0.8144], ["O", 0.8231, 0.6637, 0.906], ["O", 0.333, 0.1399, 0.6031], ["Si", 0.5753, 0.9547, 0.9486], ["O", 0.3362, 0.1663, 0.9665], ["Si", 0.3722, 0.9956, 0.7725], ["Sn", 0.4921, 0.0591, 0.6637], ["O", 0.521, 0.0311, 0.9705], ["O", 0.1925, 0.7446, 0.71], ["O", 0.3567, 0.7969, 0.8404], ["Si", 0.5117, 0.5661, 0.7943], ["Sn", 0.6478, 0.9277, 0.7853], ["Si", 0.5071, 0.3175, 0.7657], ["O", 0.7689, 0.9925, 0.8749], ["O", 0.1421, 0.3031, 0.6075], ["O", 0.063, 0.3061, 0.7614], ["O", 0.9928, 0.4943, 0.9659], ["Sn", 0.6645, 0.6132, 0.9339], ["O", 0.2006, 0.5979, 0.7717], ["Si", 0.9741, 0.1297, 0.7592], ["O", 0.7467, 0.5582, 0.7121], ["O", 0.0149, 0.0445, 0.7834], ["Sn", 0.1475, 0.8986, 0.7119], ["O", 0.6103, 0.7136, 0.8605], ["O", 0.1657, 0.3347, 0.966], ["O", 0.6863, 0.7199, 0.662], ["Sn", 0.8095, 0.6453, 0.6751], ["O", 0.7415, 0.0011, 0.8207], ["O", 0.2469, 0.2303, 0.9089], ["O", 0.4489, 0.8975, 0.7873], ["Si", 0.9556, 0.038, 0.6984], ["O", 0.933, 0.3425, 0.6507], ["O", 0.6688, 0.3573, 0.6017], ["Sn", 0.8511, 0.5694, 0.7462], ["O", 0.4372, 0.1542, 0.8979], ["O", 0.411, 0.3396, 0.8639], ["O", 0.5112, 0.5278, 0.9643], ["Sn", 0.6183, 0.831, 0.6809], ["O", 0.8234, 0.0659, 0.6438], ["Si", 0.7736, 0.0948, 0.8485], ["O", 0.4203, 0.8605, 0.9324], ["O", 0.3102, 0.6575, 0.9669], ["Sn", 0.0351, 0.1325, 0.6353], ["O", 0.6059, 0.7239, 0.7799], ["Sn", 0.8303, 0.3259, 0.9459], ["O", 0.3572, 0.7011, 0.605], ["Si", 0.1039, 0.4682, 0.7498], ["O", 0.6454, 0.8702, 0.9655], ["O", 0.4771, 0.0237, 0.7445], ["O", 0.1708, 0.6642, 0.9177], ["O", 0.225, 0.8791, 0.7945], ["Sn", 0.9353, 0.5837, 0.8922], ["O", 0.0984, 0.7256, 0.8701], ["Sn", 0.4325, 0.5276, 0.8542], ["O", 0.9808, 0.8956, 0.6917], ["O", 0.9823, 0.7836, 0.7407], ["O", 0.8168, 0.6698, 0.9641], ["O", 0.6055, 0.1424, 0.6979], ["Si", 0.2627, 0.6482, 0.6996], ["O", 0.3437, 0.0558, 0.6975], ["Si", 0.5055, 0.8459, 0.6158], ["O", 0.505, 0.9847, 0.6015], ["O", 0.6022, 0.5309, 0.8186], ["O", 0.1546, 0.0456, 0.6446], ["O", 0.9994, 0.6814, 0.6626], ["O", 0.9042, 0.6737, 0.7885], ["O", 0.6925, 0.4816, 0.6491], ["O", 0.5342, 0.4335, 0.9124], ["Si", 0.2343, 0.9974, 0.6229], ["O", 0.1573, 0.8546, 0.6027], ["Si", 0.6374, 0.8297, 0.8845], ["O", 0.7816, 0.9742, 0.7019], ["Si", 0.8047, 0.2027, 0.6352], ["O", 0.5266, 0.4973, 0.6048], ["O", 0.2347, 0.9938, 0.7507], ["Si", 0.943, 0.4028, 0.8339], ["O", 0.4979, 0.866, 0.8846], ["Sn", 0.771, 0.5033, 0.8127], ["O", 0.4404, 0.7457, 0.7028], ["O", 0.8462, 0.37, 0.8056], ["Si", 0.6719, 0.4962, 0.6168], ["Si", 0.4833, 0.1285, 0.7198], ["O", 0.0212, 0.5303, 0.6044], ["O", 0.496, 0.2751, 0.733], ["Sn", 0.0514, 0.5489, 0.6446], ["Sn", 0.2598, 0.6937, 0.8074], ["O", 0.4444, 0.4263, 0.7731], ["O", 0.6413, 0.8342, 0.6032], ["O", 0.9236, 0.2529, 0.8469], ["O", 0.8552, 0.4807, 0.8512], ["O", 0.014, 0.0156, 0.9643], ["O", 0.831, 0.206, 0.6018], ["O", 0.0479, 0.1669, 0.6773], ["O", 0.3199, 0.9438, 0.6431], ["O", 0.98, 0.9935, 0.6028], ["O", 0.6512, 0.1415, 0.8552], ["O", 0.7988, 0.0629, 0.7607], ["Sn", 0.0563, 0.8865, 0.7773], ["Sn", 0.5634, 0.0782, 0.8914], ["O", 0.0204, 0.0874, 0.7298], ["O", 0.674, 0.3372, 0.9657], ["O", 0.1983, 0.5095, 0.721], ["O", 0.6827, 0.4278, 0.7716], ["Sn", 0.1845, 0.1824, 0.9469], ["Si", 0.2611, 0.7441, 0.9456], ["O", 0.6428, 0.7737, 0.9151], ["O", 0.5239, 0.8806, 0.6497], ["O", 0.8528, 0.3816, 0.9069]]}, "structure_after_r2scan": {"lattice_angstrom": [[9.228, 5.328, 0.0], [-9.228, 5.328, 0.0], [0.0, 0.0, 48.109]], "sites_fractional": [["Si", 0.0015, 0.5007, 0.5707], ["Si", 0.1621, 0.8342, 0.5688], ["Si", 0.9926, 0.9976, 0.5703], ["Si", 0.1599, 0.3228, 0.5735], ["Si", 0.3314, 0.6661, 0.5697], ["Si", 0.3332, 0.161, 0.5692], ["Si", 0.5001, 0.4968, 0.5706], ["Si", 0.6633, 0.8301, 0.5684], ["Si", 0.4981, 0.9962, 0.5677], ["Si", 0.6654, 0.3336, 0.5683], ["Si", 0.8302, 0.6627, 0.5696], ["Si", 0.8292, 0.1669, 0.5694], ["C", 0.1658, 0.6672, 0.5573], ["C", 0.3319, 0.9962, 0.5556], ["C", 0.1648, 0.1628, 0.5577], ["C", 0.3291, 0.495, 0.5598], ["C", 0.4971, 0.8294, 0.5552], ["C", 0.4965, 0.3305, 0.5563], ["C", 0.6644, 0.6642, 0.5565], ["C", 0.8286, 0.9995, 0.5566], ["C", 0.6634, 0.1657, 0.5564], ["C", 0.8351, 0.4989, 0.5563], ["C", 0.9943, 0.8311, 0.5568], ["C", 0.9999, 0.3322, 0.558], ["Si", 0.1665, 0.6668, 0.5176], ["Si", 0.3331, 0.9992, 0.5168], ["Si", 0.1663, 0.1664, 0.518], ["Si", 0.3322, 0.4984, 0.5184], ["Si", 0.4992, 0.8323, 0.5166], ["Si", 0.499, 0.3328, 0.5173], ["Si", 0.6663, 0.6661, 0.5173], ["Si", 0.8325, 0.9999, 0.5173], ["Si", 0.6662, 0.1667, 0.5171], ["Si", 0.8343, 0.5, 0.5173], ["Si", 0.9984, 0.8328, 0.5175], ["Si", 0.0004, 0.3332, 0.5181], ["C", 0.1667, 0.5, 0.5043], ["C", 0.3333, 0.8333, 0.5043], ["C", 0.1667, 1.0, 0.5043], ["C", 0.3333, 0.3333, 0.5043], ["C", 0.5, 0.6667, 0.5043], ["C", 0.5, 0.1667, 0.5043], ["C", 0.6667, 0.5, 0.5043], ["C", 0.8333, 0.8333, 0.5043], ["C", 0.6667, 1.0, 0.5043], ["C", 0.8333, 0.3333, 0.5043], ["C", 0.0, 0.6667, 0.5043], ["C", 0.0, 0.1667, 0.5043], ["Si", 0.1667, 0.5, 0.465], ["Si", 0.3333, 0.8333, 0.465], ["Si", 0.1667, 1.0, 0.465], ["Si", 0.3333, 0.3333, 0.465], ["Si", 0.5, 0.6667, 0.465], ["Si", 0.5, 0.1667, 0.465], ["Si", 0.6667, 0.5, 0.465], ["Si", 0.8333, 0.8333, 0.465], ["Si", 0.6667, 1.0, 0.465], ["Si", 0.8333, 0.3333, 0.465], ["Si", 0.0, 0.6667, 0.465], ["Si", 0.0, 0.1667, 0.465], ["C", 0.1667, 0.6667, 0.4518], ["C", 0.3333, 0.0, 0.4518], ["C", 0.1667, 0.1667, 0.4518], ["C", 0.3333, 0.5, 0.4518], ["C", 0.5, 0.8333, 0.4518], ["C", 0.5, 0.3333, 0.4518], ["C", 0.6667, 0.6667, 0.4518], ["C", 0.8333, 0.0, 0.4518], ["C", 0.6667, 0.1667, 0.4518], ["C", 0.8333, 0.5, 0.4518], ["C", 0.0, 0.8333, 0.4518], ["C", 0.0, 0.3333, 0.4518], ["Si", 0.1667, 0.6667, 0.4126], ["Si", 0.3333, 0.0, 0.4126], ["Si", 0.1667, 0.1667, 0.4126], ["Si", 0.3333, 0.5, 0.4126], ["Si", 0.5, 0.8333, 0.4126], ["Si", 0.5, 0.3333, 0.4126], ["Si", 0.6667, 0.6667, 0.4126], ["Si", 0.8333, 0.0, 0.4126], ["Si", 0.6667, 0.1667, 0.4126], ["Si", 0.8333, 0.5, 0.4126], ["Si", 0.0, 0.8333, 0.4126], ["Si", 0.0, 0.3333, 0.4126], ["C", 1.0, 0.5, 0.3996], ["C", 0.1667, 0.8333, 0.3996], ["C", 0.0, 0.0, 0.3996], ["C", 0.1667, 0.3333, 0.3996], ["C", 0.3333, 0.6667, 0.3996], ["C", 0.3333, 0.1667, 0.3996], ["C", 0.5, 0.5, 0.3996], ["C", 0.6667, 0.8333, 0.3996], ["C", 0.5, 1.0, 0.3996], ["C", 0.6667, 0.3333, 0.3996], ["C", 0.8333, 0.6667, 0.3996], ["C", 0.8333, 0.1667, 0.3996], ["Si", 1.0, 0.5, 0.3603], ["Si", 0.1667, 0.8333, 0.3603], ["Si", 0.0, 0.0, 0.3603], ["Si", 0.1667, 0.3333, 0.3603], ["Si", 0.3333, 0.6667, 0.3603], ["Si", 0.3333, 0.1667, 0.3603], ["Si", 0.5, 0.5, 0.3603], ["Si", 0.6667, 0.8333, 0.3603], ["Si", 0.5, 1.0, 0.3603], ["Si", 0.6667, 0.3333, 0.3603], ["Si", 0.8333, 0.6667, 0.3603], ["Si", 0.8333, 0.1667, 0.3603], ["C", 0.1667, 0.6667, 0.3472], ["C", 0.3333, 0.0, 0.3472], ["C", 0.1667, 0.1667, 0.3472], ["C", 0.3333, 0.5, 0.3472], ["C", 0.5, 0.8333, 0.3472], ["C", 0.5, 0.3333, 0.3472], ["C", 0.6667, 0.6667, 0.3472], ["C", 0.8333, 0.0, 0.3472], ["C", 0.6667, 0.1667, 0.3472], ["C", 0.8333, 0.5, 0.3472], ["C", 0.0, 0.8333, 0.3472], ["C", 0.0, 0.3333, 0.3472], ["H", 0.1667, 0.6667, 0.3249], ["H", 0.3333, 0.0, 0.3249], ["H", 0.1667, 0.1667, 0.3249], ["H", 0.3333, 0.5, 0.3249], ["H", 0.5, 0.8333, 0.3249], ["H", 0.5, 0.3333, 0.3249], ["H", 0.6667, 0.6667, 0.3249], ["H", 0.8333, 0.0, 0.3249], ["H", 0.6667, 0.1667, 0.3249], ["H", 0.8333, 0.5, 0.3249], ["H", 0.0, 0.8333, 0.3249], ["H", 0.0, 0.3333, 0.3249], ["Si", 0.0007, 0.5016, 0.0005], ["Si", 0.1717, 0.8318, 0.9987], ["Si", 0.0034, 0.0016, 0.9985], ["Si", 0.1682, 0.3352, 0.9998], ["Si", 0.3311, 0.6648, 0.001], ["Si", 0.3375, 0.1681, 0.0006], ["Si", 0.5041, 0.504, 0.9979], ["Si", 0.6634, 0.8388, 0.9993], ["Si", 0.5039, 0.0064, 0.0034], ["Si", 0.6699, 0.336, 0.9997], ["Si", 0.8314, 0.6676, 0.9979], ["Si", 0.8373, 0.1686, 0.0016], ["C", 0.1665, 0.6666, 0.0135], ["C", 0.3333, 0.0002, 0.0134], ["C", 0.1685, 0.1679, 0.0128], ["C", 0.3361, 0.5007, 0.0123], ["C", 0.4978, 0.8338, 0.0137], ["C", 0.5035, 0.3367, 0.0122], ["C", 0.6674, 0.6721, 0.0117], ["C", 0.8352, 0.9996, 0.0123], ["C", 0.6719, 0.1719, 0.0144], ["C", 0.8342, 0.5033, 0.0127], ["C", 0.0029, 0.8335, 0.0106], ["C", 0.0031, 0.336, 0.0135], ["Si", 0.1661, 0.6666, 0.0525], ["Si", 0.3324, 0.9995, 0.0525], ["Si", 0.1667, 0.1668, 0.0521], ["Si", 0.334, 0.4998, 0.0519], ["Si", 0.4995, 0.8327, 0.0527], ["Si", 0.501, 0.3343, 0.0519], ["Si", 0.6667, 0.6677, 0.0515], ["Si", 0.8337, 0.9993, 0.052], ["Si", 0.668, 0.1685, 0.053], ["Si", 0.8332, 0.5007, 0.052], ["Si", 0.0005, 0.833, 0.0513], ["Si", 0.0007, 0.3339, 0.0525], ["C", 0.1667, 0.5, 0.0653], ["C", 0.3333, 0.8333, 0.0653], ["C", 0.1667, 1.0, 0.0653], ["C", 0.3333, 0.3333, 0.0653], ["C", 0.5, 0.6667, 0.0653], ["C", 0.5, 0.1667, 0.0653], ["C", 0.6667, 0.5, 0.0653], ["C", 0.8333, 0.8333, 0.0653], ["C", 0.6667, 1.0, 0.0653], ["C", 0.8333, 0.3333, 0.0653], ["C", 0.0, 0.6667, 0.0653], ["C", 0.0, 0.1667, 0.0653], ["Si", 0.1667, 0.5, 0.1047], ["Si", 0.3333, 0.8333, 0.1047], ["Si", 0.1667, 1.0, 0.1047], ["Si", 0.3333, 0.3333, 0.1047], ["Si", 0.5, 0.6667, 0.1047], ["Si", 0.5, 0.1667, 0.1047], ["Si", 0.6667, 0.5, 0.1047], ["Si", 0.8333, 0.8333, 0.1047], ["Si", 0.6667, 1.0, 0.1047], ["Si", 0.8333, 0.3333, 0.1047], ["Si", 0.0, 0.6667, 0.1047], ["Si", 0.0, 0.1667, 0.1047], ["C", 0.1667, 0.6667, 0.1178], ["C", 0.3333, 0.0, 0.1178], ["C", 0.1667, 0.1667, 0.1178], ["C", 0.3333, 0.5, 0.1178], ["C", 0.5, 0.8333, 0.1178], ["C", 0.5, 0.3333, 0.1178], ["C", 0.6667, 0.6667, 0.1178], ["C", 0.8333, 0.0, 0.1178], ["C", 0.6667, 0.1667, 0.1178], ["C", 0.8333, 0.5, 0.1178], ["C", 0.0, 0.8333, 0.1178], ["C", 0.0, 0.3333, 0.1178], ["Si", 0.1667, 0.6667, 0.157], ["Si", 0.3333, 0.0, 0.157], ["Si", 0.1667, 0.1667, 0.157], ["Si", 0.3333, 0.5, 0.157], ["Si", 0.5, 0.8333, 0.157], ["Si", 0.5, 0.3333, 0.157], ["Si", 0.6667, 0.6667, 0.157], ["Si", 0.8333, 0.0, 0.157], ["Si", 0.6667, 0.1667, 0.157], ["Si", 0.8333, 0.5, 0.157], ["Si", 0.0, 0.8333, 0.157], ["Si", 0.0, 0.3333, 0.157], ["C", 1.0, 0.5, 0.17], ["C", 0.1667, 0.8333, 0.17], ["C", 0.0, 0.0, 0.17], ["C", 0.1667, 0.3333, 0.17], ["C", 0.3333, 0.6667, 0.17], ["C", 0.3333, 0.1667, 0.17], ["C", 0.5, 0.5, 0.17], ["C", 0.6667, 0.8333, 0.17], ["C", 0.5, 1.0, 0.17], ["C", 0.6667, 0.3333, 0.17], ["C", 0.8333, 0.6667, 0.17], ["C", 0.8333, 0.1667, 0.17], ["Si", 1.0, 0.5, 0.2093], ["Si", 0.1667, 0.8333, 0.2093], ["Si", 0.0, 0.0, 0.2093], ["Si", 0.1667, 0.3333, 0.2093], ["Si", 0.3333, 0.6667, 0.2093], ["Si", 0.3333, 0.1667, 0.2093], ["Si", 0.5, 0.5, 0.2093], ["Si", 0.6667, 0.8333, 0.2093], ["Si", 0.5, 1.0, 0.2093], ["Si", 0.6667, 0.3333, 0.2093], ["Si", 0.8333, 0.6667, 0.2093], ["Si", 0.8333, 0.1667, 0.2093], ["C", 0.1667, 0.6667, 0.2225], ["C", 0.3333, 0.0, 0.2225], ["C", 0.1667, 0.1667, 0.2225], ["C", 0.3333, 0.5, 0.2225], ["C", 0.5, 0.8333, 0.2225], ["C", 0.5, 0.3333, 0.2225], ["C", 0.6667, 0.6667, 0.2225], ["C", 0.8333, 0.0, 0.2225], ["C", 0.6667, 0.1667, 0.2225], ["C", 0.8333, 0.5, 0.2225], ["C", 0.0, 0.8333, 0.2225], ["C", 0.0, 0.3333, 0.2225], ["H", 0.1667, 0.6667, 0.2447], ["H", 0.3333, 0.0, 0.2447], ["H", 0.1667, 0.1667, 0.2447], ["H", 0.3333, 0.5, 0.2447], ["H", 0.5, 0.8333, 0.2447], ["H", 0.5, 0.3333, 0.2447], ["H", 0.6667, 0.6667, 0.2447], ["H", 0.8333, 0.0, 0.2447], ["H", 0.6667, 0.1667, 0.2447], ["H", 0.8333, 0.5, 0.2447], ["H", 0.0, 0.8333, 0.2447], ["H", 0.0, 0.3333, 0.2447], ["O", 0.8094, 0.6389, 0.6036], ["O", 0.244, 0.564, 0.665], ["O", 0.1917, 0.8185, 0.9642], ["O", 0.9866, 0.4294, 0.7401], ["O", 0.4844, 0.1242, 0.7828], ["O", 0.2987, 0.5046, 0.8811], ["O", 0.131, 0.4736, 0.8286], ["O", 0.8402, 0.1683, 0.9675], ["O", 0.6779, 0.0688, 0.925], ["Sn", 0.287, 0.6811, 0.8783], ["Si", 0.412, 0.2605, 0.8965], ["O", 0.6654, 0.1986, 0.6451], ["O", 0.4102, 0.5142, 0.8129], ["O", 0.8284, 0.623, 0.9066], ["O", 0.3392, 0.1378, 0.603], ["Si", 0.5764, 0.9472, 0.9489], ["O", 0.339, 0.1636, 0.9666], ["Si", 0.4055, 0.9494, 0.7719], ["Sn", 0.4966, 0.0365, 0.6608], ["O", 0.5213, 0.0249, 0.97], ["O", 0.2428, 0.7243, 0.7077], ["O", 0.377, 0.7385, 0.8401], ["Si", 0.542, 0.5177, 0.794], ["Sn", 0.6807, 0.8832, 0.7857], ["Si", 0.5504, 0.2735, 0.7644], ["O", 0.779, 0.9502, 0.8757], ["O", 0.1459, 0.3037, 0.6079], ["O", 0.0961, 0.2726, 0.7594], ["O", 0.0006, 0.4976, 0.9662], ["Sn", 0.6673, 0.5758, 0.935], ["O", 0.2319, 0.5608, 0.7697], ["Si", 0.0113, 0.0951, 0.7592], ["O", 0.7724, 0.5324, 0.7106], ["O", 0.0539, 0.0084, 0.7829], ["Sn", 0.1803, 0.8645, 0.7106], ["O", 0.6132, 0.6756, 0.8603], ["O", 0.1668, 0.331, 0.9654], ["O", 0.7492, 0.7509, 0.66], ["Sn", 0.8251, 0.6313, 0.6737], ["O", 0.7613, 0.9639, 0.8217], ["O", 0.2489, 0.2011, 0.9092], ["O", 0.4821, 0.8535, 0.7876], ["Si", 0.9832, 0.0063, 0.6991], ["O", 0.9557, 0.3111, 0.6484], ["O", 0.6676, 0.3522, 0.602], ["Sn", 0.8809, 0.5319, 0.7429], ["O", 0.4333, 0.1175, 0.8948], ["O", 0.4098, 0.3062, 0.8636], ["O", 0.5109, 0.5105, 0.964], ["Sn", 0.664, 0.8568, 0.6769], ["O", 0.8028, 0.0389, 0.6479], ["Si", 0.7858, 0.0544, 0.8499], ["O", 0.4214, 0.8569, 0.9312], ["O", 0.3163, 0.6587, 0.9669], ["Sn", 0.0378, 0.1326, 0.6358], ["O", 0.6343, 0.6786, 0.7801], ["Sn", 0.8416, 0.3269, 0.9472], ["O", 0.3496, 0.6905, 0.6045], ["Si", 0.139, 0.4343, 0.7469], ["O", 0.6436, 0.8608, 0.9652], ["O", 0.5026, 0.9643, 0.7434], ["O", 0.1756, 0.6545, 0.9175], ["O", 0.2565, 0.8346, 0.7934], ["Sn", 0.9584, 0.5645, 0.893], ["O", 0.1145, 0.6922, 0.8674], ["Sn", 0.4324, 0.4934, 0.8549], ["O", 0.023, 0.8758, 0.6908], ["O", 0.0184, 0.7454, 0.7394], ["O", 0.8212, 0.6641, 0.9641], ["O", 0.6198, 0.0554, 0.6948], ["Si", 0.3053, 0.6212, 0.6965], ["O", 0.3783, 0.031, 0.6978], ["Si", 0.5008, 0.8321, 0.6144], ["O", 0.5029, 0.9766, 0.6021], ["O", 0.6381, 0.4914, 0.8178], ["O", 0.1602, 0.0484, 0.6437], ["O", 0.0069, 0.6339, 0.665], ["O", 0.9391, 0.6396, 0.7874], ["O", 0.6834, 0.476, 0.6492], ["O", 0.5387, 0.3972, 0.9122], ["Si", 0.2371, 0.9957, 0.6223], ["O", 0.1565, 0.8532, 0.6025], ["Si", 0.6432, 0.7909, 0.885], ["O", 0.8116, 0.9324, 0.706], ["Si", 0.8018, 0.1831, 0.6361], ["O", 0.525, 0.4936, 0.6046], ["O", 0.2697, 0.955, 0.7502], ["Si", 0.9638, 0.3597, 0.8344], ["O", 0.5065, 0.8329, 0.8849], ["Sn", 0.8072, 0.4694, 0.8114], ["O", 0.4817, 0.7103, 0.6966], ["O", 0.8676, 0.3239, 0.8059], ["Si", 0.6695, 0.4921, 0.6165], ["Si", 0.5205, 0.0727, 0.7187], ["O", 0.0148, 0.5173, 0.6047], ["O", 0.5548, 0.2279, 0.7321], ["Sn", 0.0737, 0.5234, 0.643], ["Sn", 0.2836, 0.6445, 0.8063], ["O", 0.4824, 0.3783, 0.7723], ["O", 0.638, 0.8233, 0.6026], ["O", 0.9379, 0.2107, 0.8489], ["O", 0.884, 0.4473, 0.8504], ["O", 0.015, 0.0109, 0.9641], ["O", 0.8212, 0.1746, 0.6031], ["O", 0.0457, 0.1402, 0.6782], ["O", 0.3132, 0.935, 0.6437], ["O", 0.9741, 0.9946, 0.6036], ["O", 0.6631, 0.101, 0.8559], ["O", 0.8358, 0.0263, 0.7626], ["Sn", 0.091, 0.8479, 0.7761], ["Sn", 0.5645, 0.0453, 0.8915], ["O", 0.059, 0.0538, 0.73], ["O", 0.6803, 0.3394, 0.965], ["O", 0.2393, 0.4837, 0.7188], ["O", 0.7239, 0.3921, 0.7702], ["Sn", 0.1863, 0.1769, 0.9475], ["Si", 0.2633, 0.7412, 0.9459], ["O", 0.644, 0.7307, 0.915], ["O", 0.5177, 0.8601, 0.6483], ["O", 0.8808, 0.3652, 0.9078]]}, "definitions": "The barrier for holes is the channel's valence edge less the insulator's, and that for electrons is the insulator's conduction edge less the channel's. By our own rule, the glass's valence edge passes over one filled level for every 20 anions, which in oxides usually puts it 0.2 to 0.7 eV under the highest, and with nitrogen can put it further. Its conduction edge passes over up to as many empty levels that are spread over fewer than ten atoms.", "run_times": ["r²SCAN and HSE06 on the channel's crystal (8 atoms): 8 s on 16 vCPUs (Intel Xeon).", "melt, quench and vibrations of the glass with PET-MAD, 6 runs (114 atoms): 2,376 to 2,597 s each on 4 vCPUs (AMD EPYC).", "r²SCAN relaxation of the glass in the DFT code, 6 runs (114 atoms): 171 to 1,532 s each on 16 vCPUs (AMD EPYC, Intel Xeon).", "levels of the glass in the DFT code, once with HSE06 and twice with dielectric-dependent PBE0, 6 runs (114 atoms): 334 to 746 s each on 16 vCPUs (AMD EPYC, Intel Xeon).", "melt and quench of the insulator on the channel with PET-MAD, 10 runs (288 atoms): 1,012 to 2,187 s each on 16 vCPUs (AMD EPYC, Intel Xeon).", "r²SCAN relaxation of the stack in the DFT code, 10 runs (384 atoms): 265 to 891 s each on 16 vCPUs (AMD EPYC, Intel Xeon)."]}